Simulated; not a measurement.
{"property": "formation energy and charge levels of a defect in a 2D semiconductor or insulator", "host": "monolayer WS₂ (2H)", "formula": "WS2", "defect": "C on a site of S beside C on a site of S in the same plane of atoms", "symbol": "C_S–C_S", "series": ["Atoms on a site of S, beside another of the same in the same plane of atoms, in monolayer WS₂, with what is put in changing", "Monolayers with C on the site of an anion beside C on the site of an anion in the same plane of atoms, with the host changing"], "method": "Plane-wave PAW DFT in our DFT code, on a free-standing monolayer that repeats only in its plane, with no symmetry and no vibrations. r²SCAN+rVV10 made 74 rough relaxations in a cell of 48 sites at one k-point, from different sites, remade bonds, random moves and net spins, and from the lowest neutral shapes among 120 relaxations in the learned potential PET-MAD and in another. r²SCAN+rVV10 relaxed the lowest few at each charge in the main cell of 108 sites at Γ, and HSE06, which has no dispersion here, relaxed the lowest few of those, and each charge's shape at the next. r²SCAN+rVV10 also tried HSE06's lowest. rev-vdW-DF2 relaxed only r²SCAN+rVV10's lowest, or failing that HSE06's. Each of these three functionals has its own lattice, which is held. Forces were brought under 0.025 eV/Å. The charges from −2 to +2 were tried. The screened hybrid is a single point on HSE06's structure. It is r²SCAN with a share of exact exchange that follows the sheet's calculated screening, from 7% at short range to 100% at long range. Spin–orbit coupling is only in the values that name it, which are single points with any moment along the normal. Each listed charge's lowest state in the main cell was tested by our DFT code's search for lower electronic states. A charged cell is corrected to a lone defect by our own form of the dielectric-slab correction (after Komsa and others, Phys. Rev. X 4, 031044), with r²SCAN+rVV10's static polarisabilities and the far atoms' potentials.", "lab_check_and_known_error": "This kind missed its lab check for levels, sites and ionisation energies, and passed it for the type of doping. The levels were measured by tunnelling in Mo and W dichalcogenides on substrates, while these sheets are free, and are themselves uncertain by 0.1 to 0.35 eV. With spin–orbit shifts added, HSE06's one-electron levels missed 21 measured depths by 0.30 eV on average (14% of the gap, against a mark of 10%), mostly by being shallower, and ordered 87% of clearly different pairs rightly. Its charge transition levels missed 12 by 0.29 eV (15%), the screened hybrid's by 0.27 (14%), and both ordered only 55% rightly. HSE06 had the measured type of doping in 24 of 26 cases, and the site, shape or spin in 10 of 14, some of them measured on thicker crystals, and two hosts' ionisation energies missed by 3% on average. Before doubtful measurements were set aside those were 25 of 29, 10 of 15 and, for three hosts, 6%. No formation energy was checked against a measurement. In r²SCAN+rVV10, and mostly in Mo and W dichalcogenides, a cell about twice as large moved formation energies and levels by 0.02 eV on average (under 1% of the mean energy or gap), though a shallow carrier's can move by 0.2. In that functional VASP repeated 49 formation energies to 0.02 eV on average (0.7% of their mean size), and 99 levels to under 0.01 eV (0.3% of the gap). In 59 cases from across this kind, a search with three times the starts found an HSE06 state that was over 0.1 eV lower (4% of a typical gap) at 10 of 195 charges, by up to 0.85 eV, though at none in a Mo or W dichalcogenide.", "definitions": "A defect counts as named while its guests stay near their sites and no other atom leaves its own by most of a bond. Other defects of the same atoms, such as swaps, weren't searched in full. Charge transition levels are thermodynamic, between the lowest shapes and spins found at each charge, and include the weakly screened energy of charging a sheet in vacuum. Of the band gaps, only the screened hybrid's and G₀W₀'s have that energy too, so a level just beyond another method's edge (a negative depth) can be inside a free sheet's gap. The screened hybrid's depths can be a few tenths of an eV too large, as its gap is mostly wider than G₀W₀'s and lacks spin–orbit coupling. A substrate or a dielectric would narrow the gap, and make donors and acceptors shallower. A carrier spreads over the cell if its mean weight on the outer half of the atoms is over 60% of that on all. A charge that is only such a carrier isn't counted, and a method that doesn't hold a charge has no value for its levels. A defect that is positive at mid-gap acts as a donor, and one that is negative as an acceptor, while a neutral one may still be a deep trap. There two charges are given where a level lies within 0.1 eV, and a neutral defect's spread carrier counts as given up. The screening length is 2π times the in-plane polarisability. One-electron levels are Kohn–Sham eigenvalues above that method's valence band, aligned by the far atoms with no charge correction. They're among the ten bands on either side of the last filled one, less those that spread over the cell. Without spin or spin–orbit coupling each holds two electrons. HSE06's solid reservoirs have r²SCAN+rVV10's cells, which are scaled to its own minimum unless they hold layers, chains or molecules. In a limit that is rich in one of the host's elements, the monolayer sets the other's, and no further compound is considered. A method in which the monolayer is unstable against its elements has no such limits. Heights count from the bent sheet, and nearest atoms are in Å from the defect's middle, with z along the normal. Moments are Hirshfeld's. A small v is a vacancy.", "notes": ["C_S–C_S(-2) has another spin within 0.05 eV in HSE06, so its spin is undecided.", "C_S–C_S(-2) has opposed moments in HSE06, which favours them, so it may be a broken-symmetry stand-in for the true spin state. Its largest moment is 0.4 μB there, and 0.4 in r²SCAN+rVV10.", "In HSE06 the level to the charge +2 lies well inside the valence band, and isn't listed.", "In the screened hybrid the charge +1 is stable over less than 0.15 eV, which is within the method's error.", "In the screened hybrid the charge -2 is stable over less than 0.15 eV, which is within the method's error."], "host_values": {"lattice_constants_Å": {"HSE06": [3.159], "r²SCAN+rVV10": [3.17], "rev-vdW-DF2": [3.173]}, "bonds_in_HSE06_Å": {"W–S": [2.4]}, "band_gap_eV": {"HSE06": 2.36, "screened hybrid": 2.93, "r²SCAN+rVV10": 1.97, "rev-vdW-DF2": 1.86, "r²SCAN+rVV10 with spin–orbit coupling": 1.71, "G₀W₀ from r²SCAN, on HSE06's structure": 2.7}, "valence_band_from_the_vacuum_eV": {"HSE06": -6.11, "screened hybrid": -6.43, "r²SCAN+rVV10": -5.95, "rev-vdW-DF2": -5.93, "r²SCAN+rVV10 with spin–orbit coupling": -5.72}, "static_screening_length_in_r²SCAN+rVV10_Å": 37.7, "formation_energy_eV_per_formula_unit": {"HSE06": -2.74, "r²SCAN+rVV10": -2.55, "rev-vdW-DF2": -2.49}}, "formation_energy_when_neutral_eV": {"from graphite and α-S": {"HSE06": 7.87, "r²SCAN+rVV10": 7.57, "rev-vdW-DF2": 7.26}, "on the two limits": "They are lower bounds, since a guest's own compounds with the host's elements may form first, which can raise them by several eV.", "W-rich, with C from graphite": {"HSE06": 5.13, "r²SCAN+rVV10": 5.02, "rev-vdW-DF2": 4.77}, "S-rich, with C from graphite": {"HSE06": 7.87, "r²SCAN+rVV10": 7.57, "rev-vdW-DF2": 7.26}}, "energy_to_part_it_into_its_two_neutral_defects_eV": {"HSE06": 0.05, "r²SCAN+rVV10": 0.04, "rev-vdW-DF2": 0.05}, "charge_with_the_Fermi_level_at_mid_gap": {"HSE06": "0", "screened hybrid": "0", "r²SCAN+rVV10": "0", "rev-vdW-DF2": "0"}, "charges_stable_within_the_gap": {"HSE06": [0, -1], "screened hybrid": [1, 0, -1, -2]}, "charge_transition_levels": [{"transition": "(+1/0)", "from_the_vacuum_eV": {"HSE06": -6.32, "screened hybrid": -6.32, "r²SCAN+rVV10": -6.23}, "above_the_valence_band_eV": {"HSE06": -0.21, "screened hybrid": 0.12, "r²SCAN+rVV10": -0.28}, "below_the_conduction_band_eV": {"HSE06": 2.57, "screened hybrid": 2.81, "r²SCAN+rVV10": 2.25}}, {"transition": "(0/-1)", "from_the_vacuum_eV": {"HSE06": -4.77, "screened hybrid": -4.85, "r²SCAN+rVV10": -4.82, "rev-vdW-DF2": -4.79, "r²SCAN+rVV10 with spin–orbit coupling": -4.81}, "above_the_valence_band_eV": {"HSE06": 1.34, "screened hybrid": 1.58, "r²SCAN+rVV10": 1.14, "rev-vdW-DF2": 1.14, "r²SCAN+rVV10 with spin–orbit coupling": 0.91}, "below_the_conduction_band_eV": {"HSE06": 1.02, "screened hybrid": 1.35, "r²SCAN+rVV10": 0.84, "rev-vdW-DF2": 0.72, "r²SCAN+rVV10 with spin–orbit coupling": 0.8}}, {"transition": "(-1/-2)", "from_the_vacuum_eV": {"HSE06": -3.59, "screened hybrid": -3.64, "r²SCAN+rVV10": -3.61, "rev-vdW-DF2": -3.66, "r²SCAN+rVV10 with spin–orbit coupling": -3.61}, "above_the_valence_band_eV": {"HSE06": 2.52, "screened hybrid": 2.79, "r²SCAN+rVV10": 2.34, "rev-vdW-DF2": 2.27, "r²SCAN+rVV10 with spin–orbit coupling": 2.11}, "below_the_conduction_band_eV": {"HSE06": -0.16, "screened hybrid": 0.13, "r²SCAN+rVV10": -0.37, "rev-vdW-DF2": -0.41, "r²SCAN+rVV10 with spin–orbit coupling": -0.4}}], "agreement_of_the_methods": "HSE06, r²SCAN+rVV10 and rev-vdW-DF2 agree on the sign of the formation energy from the elements, and span 0.61 eV, or 8% of the largest. HSE06, screened hybrid, r²SCAN+rVV10 and rev-vdW-DF2 agree on its charge at mid-gap. From the vacuum, the 3 functionals' (+1/0) levels span 0.09 eV, or 4% of HSE06's gap. From the vacuum, the 4 functionals' (0/-1) levels span 0.08 eV, or 3% of HSE06's gap. From the vacuum, the 4 functionals' (-1/-2) levels span 0.07 eV, or 3% of HSE06's gap.", "states": [{"charge": 1, "method": "HSE06", "net_spin_μB": 1, "structure": "One C lies 0.76 Å inwards from a site of S, with 3 W at 2.00 and 2.04 (×2) Å. One C lies 0.76 Å inwards from a site of S, with 3 W at 2.00 and 2.04 (×2) Å. The two sites are 3.16 Å apart, in one plane of atoms. The C and the other C are 3.09 Å apart.", "largest_moments_μB": ["W 0.14", "W 0.10", "W 0.10", "W 0.09", "W 0.09"], "Bader_charges_e": ["C -1.01", "C -1.01"], "one_electron_levels_in_the_gap_eV": {"HSE06": ["1.31: up, empty, 40% on C, 32% on S, 28% on W", "1.67: up, empty, 39% on S, 33% on W, 28% on C", "0.31: down, empty, 65% on W, 28% on S, 8% on C", "1.31: down, empty, 39% on C, 33% on S, 28% on W", "1.68: down, empty, 39% on S, 34% on W, 28% on C"]}, "charge_correction_eV": 0.76, "nearest_atoms": ["C 0.77 -1.34 0.71", "C -0.77 1.34 0.71", "W 2.37 -0.48 -0.13", "W 0.77 2.29 -0.13", "W -0.84 -0.49 -0.18", "W 0.76 -3.21 -0.11", "W -2.40 2.26 -0.11", "S -0.82 1.38 -1.75", "S 0.79 -1.40 -1.75", "S 2.28 1.32 1.47", "S -2.36 4.05 1.50", "S 2.32 -4.07 1.50", "S -3.92 1.34 1.50", "S -0.80 -4.07 1.49", "S -2.35 -1.35 1.47", "S 3.89 -1.38 1.50", "S 0.75 4.06 1.50"]}, {"charge": 0, "method": "HSE06", "net_spin_μB": 0, "structure": "One C lies 0.73 Å inwards from a site of S, with 3 W at 2.01 (×2) and 2.03 Å. One C lies 0.73 Å inwards from a site of S, with 3 W at 2.01 (×2) and 2.03 Å. The two sites are 3.15 Å apart, in one plane of atoms. The C and the other C are 3.12 Å apart.", "Bader_charges_e": ["C -1.02", "C -1.02"], "one_electron_levels_in_the_gap_eV": {"HSE06": ["1.33: empty, 39% on C, 32% on S, 29% on W", "1.74: empty, 39% on S, 34% on W, 27% on C"], "r²SCAN+rVV10 with spin–orbit coupling": ["0.71 (×2): empty", "1.10 (×2): empty"]}, "nearest_atoms": ["C 0.78 -1.35 0.73", "C -0.78 1.35 0.73", "W 2.36 -0.46 -0.14", "W 0.78 2.28 -0.14", "W 0.79 -3.18 -0.12", "W -2.36 2.27 -0.12", "W -0.79 -0.46 -0.18", "S -0.81 1.40 -1.77", "S 0.80 -1.40 -1.77", "S 2.29 1.32 1.46", "S -3.90 1.35 1.49", "S -2.32 -1.34 1.46", "S -0.79 -4.05 1.49", "S 3.88 -1.37 1.48", "S 0.75 4.05 1.48", "S -2.35 4.06 1.49", "S 2.34 -4.06 1.49"]}, {"charge": -1, "method": "HSE06", "net_spin_μB": 1, "structure": "One C lies 0.63 Å inwards from a site of S, with 3 W at 2.03 Å. One C lies 0.64 Å inwards from a site of S, with 3 W at 2.03 Å. The two sites are 3.16 Å apart, in one plane of atoms. The C and the other C are 3.09 Å apart.", "largest_moments_μB": ["C 0.33", "C 0.32", "W -0.08", "S 0.06", "S 0.06", "W 0.06"], "Bader_charges_e": ["C -1.06", "C -1.06"], "one_electron_levels_in_the_gap_eV": {"HSE06": ["0.65: up, filled, 36% on C, 34% on W, 29% on S", "1.60: up, empty, 39% on W, 36% on S, 25% on C", "1.87: down, empty, 37% on C, 32% on S, 31% on W", "2.11: down, empty, 40% on S, 35% on W, 25% on C"], "r²SCAN+rVV10 with spin–orbit coupling": ["0.42: filled", "1.03: empty", "1.23: empty", "1.46: empty"]}, "charge_correction_eV": 0.79, "nearest_atoms": ["C 0.77 -1.34 0.83", "C -0.77 1.34 0.82", "W -0.75 -0.43 -0.16", "W 2.34 -0.48 -0.14", "W 0.75 2.27 -0.14", "W -2.32 2.25 -0.12", "W 0.79 -3.14 -0.12", "S -0.80 1.40 -1.80", "S 0.81 -1.39 -1.80", "S 2.27 1.31 1.46", "S -3.88 1.35 1.49", "S -0.77 -4.03 1.49", "S -2.34 4.05 1.49", "S 3.88 -1.36 1.48", "S -2.31 -1.33 1.45", "S 2.34 -4.05 1.49", "S 0.76 4.05 1.48"]}, {"charge": -2, "method": "HSE06", "net_spin_μB": 0, "structure": "One C lies 0.58 Å inwards from a site of S, with 3 W at 2.04 Å. One C lies 0.58 Å inwards from a site of S, with 3 W at 2.04 Å. The two sites are 3.15 Å apart, in one plane of atoms. The C and the other C are 3.09 Å apart.", "largest_moments_μB": ["C 0.43", "C -0.43", "S 0.06", "S -0.06"], "Bader_charges_e": ["C -1.09", "C -1.09"], "one_electron_levels_in_the_gap_eV": {"HSE06": ["0.04: up, filled, 59% on W, 34% on S, 8% on C", "0.25 (×2): up, filled, 67% on W, 28% on S, 6% on C", "0.97: up, filled, 37% on W, 33% on C, 30% on S", "2.28: up, empty, 39% on S, 35% on W, 26% on C", "0.04: down, filled, 59% on W, 34% on S, 8% on C", "0.25 (×2): down, filled, 67% on W, 28% on S, 6% on C", "0.97: down, filled, 37% on W, 33% on C, 30% on S", "2.27: down, empty, 39% on S, 35% on W, 26% on C"], "r²SCAN+rVV10 with spin–orbit coupling": ["0.24 (×2): filled", "0.77 (×2): filled", "1.61 (×2): empty"]}, "charge_correction_eV": 3.18, "nearest_atoms": ["C 0.77 -1.34 0.88", "C -0.77 1.34 0.88", "W 2.32 -0.49 -0.13", "W 0.74 2.26 -0.13", "W 0.80 -3.12 -0.12", "W -2.30 2.25 -0.12", "W -0.73 -0.42 -0.17", "S 0.82 -1.38 -1.80", "S -0.79 1.40 -1.80", "S 2.28 1.31 1.46", "S -2.27 -1.31 1.46", "S -3.87 1.36 1.49", "S -0.75 -4.03 1.49", "S 3.88 -1.35 1.49", "S 0.77 4.04 1.49", "S -2.33 4.05 1.49", "S 2.34 -4.04 1.49"], "next_states_found": [{"higher_by_eV": {"HSE06": 0.03}, "net_spin_μB": 2, "structure": "One C lies 0.58 Å inwards from a site of S, with 3 W at 2.04 (×2) and 2.06 Å. One C lies 0.58 Å inwards from a site of S, with 3 W at 2.04 (×2) and 2.06 Å. The two sites are 3.16 Å apart, in one plane of atoms. The C and the other C are 3.09 Å apart."}]}], "run_times": ["r²SCAN+rVV10 single point in our DFT code (48 atoms): 13 s on 4 vCPUs (AMD EPYC).", "r²SCAN+rVV10 rough relaxations of the search, up to eight in turn, in our DFT code, 15 runs (48 atoms): 33 to 874 s each on 4 vCPUs (AMD EPYC 9755).", "relaxations with a learned potential, and not DFT (48 atoms): 3 s on one shared H100.", "relaxations with the learned potential PET-MAD, and not DFT (48 atoms): 106 s on 16 vCPUs (AMD EPYC).", "r²SCAN+rVV10 single point in our DFT code, 6 runs (108 atoms): 21 to 130 s each on 16 vCPUs (AMD EPYC, Intel Xeon 6975P-C).", "r²SCAN+rVV10 relaxation in our DFT code, 8 runs (108 atoms): 54 to 287 s each on 16 vCPUs (AMD EPYC 9755, Intel Xeon 6975P-C, Intel Xeon Platinum 8488C).", "HSE06 single point in our DFT code (108 atoms): 15 s on one H200.", "HSE06 relaxation in our DFT code, 6 runs (108 atoms): 11 to 15 s each on one H100.", "HSE06 search for a lower electronic state in our DFT code, 6 runs (108 atoms): 28 to 61 s each on one H100.", "screened hybrid single point in our DFT code (108 atoms): 20 s on one H200.", "screened hybrid single point with a search for a lower electronic state in our DFT code, 5 runs (108 atoms): 33 to 76 s each on one H100.", "rev-vdW-DF2 single point in our DFT code (108 atoms): 19 s on 16 vCPUs (AMD EPYC).", "rev-vdW-DF2 relaxation with a search for a lower electronic state in our DFT code, 5 runs (108 atoms): 64 to 292 s each on 16 vCPUs (AMD EPYC 9755, Intel Xeon 6975P-C).", "r²SCAN+rVV10 search for a lower electronic state in our DFT code, 5 runs (108 atoms): 203 to 815 s each on 16 vCPUs (Intel Xeon 6975P-C).", "r²SCAN+rVV10 spin–orbit single point in our DFT code (108 atoms): 9 s on one H200.", "r²SCAN+rVV10 spin–orbit single point with a search for a lower electronic state in our DFT code, 4 runs (108 atoms): 18 to 30 s each on one H100."]}